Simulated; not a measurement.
{"formula": "MgPt3Sn5", "space_group": "C2/c", "property": "electric field gradients and quadrupole couplings", "method": {"name": "r²SCAN", "program": "dft", "known_error": "These runs use's own PAW data, which differ from the ground state's."}, "notes": ["The gradients are for atoms at rest. Vzz is the tensor's principal value of largest size. A coupling is the size of eQVzz/h, for the isotope's tabulated quadrupole moment Q (Stone, IAEA, INDC(NDS)-0833, 2021). A site's number counts its element's sites in the structure's order.", "Spin–orbit coupling is left out, which can move the gradients at and beside Pt and Sn. In our tests it moved some heavy elements' by next to nothing, and Bi's in Bi₂Se₃ by over half."], "caution": "Some of these results are doubtful; see the notes after them.", "values": {"sites": {"Mg": {"Vzz_1e21_V_per_m2": -0.12, "asymmetry": 0.9, "isotope": "25Mg", "quadrupole_coupling_size_MHz": 0.588, "highest_NQR_line_MHz": 0.158}, "Pt1": {"Vzz_1e21_V_per_m2": 3.52, "asymmetry": 0.8, "Vzz_axis": "at 89° to its shortest bond (to Sn)"}, "Pt2": {"Vzz_1e21_V_per_m2": 0.89, "asymmetry": 0.11, "Vzz_axis": "at 26° to its shortest bond (to Sn)"}, "Sn1": {"Vzz_1e21_V_per_m2": -11.1, "asymmetry": 0.13}, "Sn2": {"Vzz_1e21_V_per_m2": 6.12, "asymmetry": 0.73}, "Sn3": {"Vzz_1e21_V_per_m2": -6.36, "asymmetry": 0.88}}}, "structure": {"cell": {"a": 14.353, "b": 6.4, "c": 9.036, "beta": 108.64}, "sites": [["Mg", "4e", 0, 0.2557, 0.25], ["Pt", "4a", 0, 0, 0], ["Pt", "8f", 0.1688, 0.4923, 0.8351], ["Sn", "4e", 0, 0.7515, 0.25], ["Sn", "8f", 0.1634, 0.248, 0.5751], ["Sn", "8f", 0.1638, 0.2532, 0.0891]], "relaxed_in": "r²SCAN", "starting_structure": "a guess, made by putting other elements into another crystal's structure, and relaxing or resizing it with learned potentials"}, "ground_state": {"method": "r²SCAN", "program": "dft", "energy_above_hull_meV_per_atom": 0, "magnetic_order": "none"}, "notes_on_the_results": {"notes": ["At Pt1, a coarser mesh of k-points changes the gradient by 10%.", "At Pt2, a coarser mesh of k-points changes the gradient by 14%.", "By Löwdin's projections in the DFT code, Pt1's d orbitals hold 9.13 electrons, and dxy + dx²−y² − (dxz + dyz)/2 − dz² is −0.10, with z along the axis of Vzz; Pt2's d orbitals hold 9.08 electrons, and dxy + dx²−y² − (dxz + dyz)/2 − dz² is −0.03, with z along the axis of Vzz. These counts move charge from anions to cations, so they compare only between sites with like neighbours, and to about 0.03 electron. A positive imbalance makes Vzz more positive, but uneven p orbitals, which aren't counted, often outweigh it.", "The gradient at Pt1 and Pt2 is what is left of large parts that cancel.", "At Mg, Sn1, Sn2 and Sn3, a coarser mesh of k-points may change the gradient by up to a quarter, or by 0.04 × 10²¹ V/m² where it is small.", "We haven't compared a gradient at Pt1 and Pt2 with measurement, so the known error doesn't cover it.", "Where the asymmetry is near 1, Vzz's sign and axis say little."]}, "run_times": {"this_property": ["r²SCAN single point with electric field gradients (18 atoms, 480 k-points): 52 s on 16 vCPUs (Intel Xeon).", "r²SCAN single point with electric field gradients on a coarser k-mesh as a check (18 atoms, 240 k-points): 2.3 min on 4 vCPUs (Intel Xeon).", "r²SCAN single point (18 atoms, 240 k-points): 28 s on 16 vCPUs (AMD EPYC).", "Together these used 31 vCPU-minutes."]}}